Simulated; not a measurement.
{"formula": "SrPtS3", "space_group": "Pnma", "property": "Bader charges", "method": {"name": "r²SCAN, with Bader's analysis of the density", "program": "our DFT code", "known_error": "In our tests on over 100 crystals, our DFT code's and VASP's mean charges of an element differed by 0.01 e in the median, and by about 0.3 e at most, in perchlorates, where our DFT code's match a calculation with all the electrons."}, "notes": ["Sites are numbered by element in the order of the structure's list, and are given only where an element's atoms differ by 0.05 e or more.", "A Bader charge is not an oxidation state: in a salt it's usually smaller, and in an alloy it also counts how the atoms share the space.", "Our own script averages the atoms' charges, and gives any maximum of the density on a bond between two like atoms of a non-metal or metalloid to those atoms.", "The values leave out spin–orbit coupling."], "values": {"mean_charges_e": {"Sr": 1.53, "Pt": 0.52, "S": -0.69}, "charges_of_unlike_sites_e": {"S1": -1.02, "S2": -0.63, "S3": -0.41}, "mean_basin_volumes_Å3": {"Sr": 17.8, "Pt": 16.2, "S": 23.2}}, "structure": {"cell": {"a": 7.914, "b": 3.758, "c": 13.921}, "sites": [["Sr", "4c", 0.0879, 0.25, 0.1757], ["Pt", "4c", 0.3329, 0.25, 0.9477], ["S", "4c", 0.2003, 0.25, 0.793], ["S", "4c", 0.3399, 0.25, 0.4969], ["S", "4c", 0.4893, 0.25, 0.0949]], "relaxed_in": "r²SCAN", "starting_structure": "a calculated one from the Open Quantum Materials Database"}, "ground_state": {"method": "r²SCAN", "program": "our DFT code", "energy_above_hull_meV_per_atom": 47, "magnetic_order": "none"}, "notes_on_the_results": {"notes": ["The remaining notes are on the crystal's structure and ground state.", "At its size, the gap in r²SCAN is typically 20 to 40% too narrow, by our tests, and can be under half the real one."]}, "run_times": {"this_property": ["Our DFT code, r²SCAN single point with Bader charges (20 atoms, 96 k-points): 40 s on 4 vCPUs (AMD EPYC)."]}}